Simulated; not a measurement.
{"formula": "HgCr2S4", "space_group": "Fd-3m", "property": "the optical frequencies, with the atoms that move in each", "method": {"name": "lattice dynamics at Γ, starting from the crystal as relaxed in HSEsol", "program": "our DFT code", "run_in": "HSEsol", "as_run": ["Our DFT code calculated the vibrations at Γ by perturbation theory in HSEsol, for the relaxed crystal, in its magnetic order. The force constants come from a coarser k-mesh than usual, on which soft polar vibrations come out too soft."], "in_general": "The harmonic frequencies at the zone centre of the primitive cell are calculated in the ground state's own method and magnetic order, for a metal or an insulator. They leave out the longitudinal shift, anharmonicity and the rest of the zone, so they can't show that a crystal is stable. Against 15 or more crystals' measurements, r²SCAN's and HSE06's highest frequency was typically 2 or 3% off, more if soft. Our DFT code gives the force constants, or VASP the forces on displaced atoms, from which our own scripts take them. The scripts impose the crystal's symmetry and the acoustic sum rule, and find the modes."}, "notes": ["Our DFT code calculated the vibrations at Γ by perturbation theory in HSEsol, for the relaxed crystal, in its magnetic order. The force constants come from a coarser k-mesh than usual, on which soft polar vibrations come out too soft."], "structure": {"origin_choice": 2, "cell": {"a": 10.181}, "sites": [["Hg", "8a", 0.125, 0.125, 0.125], ["Cr", "16d", 0.5, 0.5, 0.5], ["S", "32e", 0.2657, 0.2657, 0.2657]], "relaxed_in": "HSEsol", "starting_structure": "a calculated one from the Materials Project"}, "values": {"lowest_optical_vibration_at_Γ_in_cm⁻¹": 69, "highest_vibration_at_Γ_without_the_longitudinal_shift_in_cm⁻¹": 398}, "notes_on_the_results": {"notes": ["Optical vibrations at Γ in cm⁻¹, each with the element that has the largest share of its kinetic energy: 69 (×3, 97% Hg), 80 (×3, 47% Hg), 133 (×3, 53% Cr), 213 (×2, 70% Cr), 243 (×3, 60% Cr), 249 (×3, 100% S), 268 (×2, 100% S), 280 (×3, 99% S), 310 (×2, 70% S), 316 (83% Cr), 318 (×3, 53% S), 341 (×3, 52% Cr), 345 (×3, 98% S), 380 (×3, 61% S), 395 (83% S), 398 (100% S). In a polar crystal these are the transverse frequencies.", "Each element's frequency in cm⁻¹, if one of its atoms moved in every primitive cell, all in step, with the other atoms held, as a root mean square over sites and directions: Hg 88, Cr 268 and S 293. The root mean square of all the frequencies at Γ, with the three acoustic ones as zero, is 266 cm⁻¹."]}, "run_times": {"this_calculation": ["Our DFT code, HSEsol DFPT Γ-point phonons with their ground state (14 atoms, 16 k-points, spin-polarised): 3.7 min on 32 vCPUs (AMD EPYC)."]}}